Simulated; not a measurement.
{"formula": "LiSr2RuO6", "space_group": "P2_1/c", "property": "Bader charges", "method": {"name": "r²SCAN, with Bader's analysis of the density", "program": "our DFT code", "known_error": "In our tests on over 100 crystals, our DFT code's and VASP's mean charges of an element differed by 0.01 e in the median, and by about 0.3 e at most, in perchlorates, where our DFT code's match a calculation with all the electrons."}, "notes": ["A Bader charge is not an oxidation state: in a salt it's usually smaller, and in an alloy it also counts how the atoms share the space.", "Our own script averages the atoms' charges, and gives any maximum of the density on a bond between two like atoms of a non-metal or metalloid to those atoms.", "Electrons between the atoms, as in an electride, count as an atom's unless the density has a maximum there.", "The remaining notes are on the crystal's structure and ground state.", "Without a U, r²SCAN can turn an insulating oxide or halide with moments into a metal.", "r²SCAN can give a metal moments that are too large, or that the real one lacks, and can choose the wrong order."], "caution": "The crystal's structure or ground state is in some doubt; see the notes after the results.", "values": {"mean_charges_e": {"Li": 0.9, "Sr": 1.65, "Ru": 2.35, "O": -1.09}, "mean_basin_volumes_Å3": {"Li": 2.8, "Sr": 15.7, "Ru": 8.6, "O": 12.7}}, "structure": {"cell": {"a": 5.56, "b": 5.507, "c": 9.551, "beta": 125.53}, "sites": [["Li", "2a", 0, 0, 0], ["Sr", "4e", 0.2501, 0.0065, 0.7493], ["Ru", "2d", 0.5, 0, 0.5], ["O", "4e", 0.2199, 0.0011, 0.2608], ["O", "4e", 0.2741, 0.7307, 0.0212], ["O", "4e", 0.2923, 0.2503, 0.0208]], "relaxed_in": "r²SCAN", "starting_structure": "a calculated one from the Alexandria database"}, "ground_state": {"method": "r²SCAN", "program": "our DFT code", "energy_above_hull_meV_per_atom": 11, "magnetic_order": "ferromagnetic"}, "notes_on_the_results": {"notes": ["The remaining notes are on the crystal's structure and ground state.", "The ground state leaves out spin–orbit coupling, which is strong on Ru, and can change or remove the moments, and with them the order and any gap."]}, "run_times": {"this_property": ["Our DFT code, r²SCAN single point with Bader charges (20 atoms, 480 k-points, spin-polarised): 2.2 min on 16 vCPUs (Intel Xeon)."]}}